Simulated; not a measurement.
{"formula": "NaMnSi2O6", "space_group": "C2/c", "property": "relaxed structure and formation energy", "method": {"name": "r²SCAN+U (U = 1.7 eV on Mn)", "program": "dft", "known_error": "On oxides and halides with a U in our tests, it missed measured formation enthalpies by 0.03 eV per atom and volumes by 1% on average. Its competing phases and elements may have used any of our builds. Put on one zero, their energies agreed within 0.13 meV per atom in nine of ten, but about one magnetic run in fifty ended in another state."}, "notes": ["A learned potential took the relaxation's first steps, and DFT finished it. No distortion of lower symmetry was looked for, except any that an order of spins or orbitals brings, so the crystal may be unstable against one.", "The hull is built from a list of measured and predicted phases of these elements, in the same method. Most of those were relaxed by a learned potential and then loosely by DFT, which in a few left the potential's cell as it was.", "The energies of the metals with a U, and of O₂, F₂ and Cl₂, each have a shift that is fitted to measured formation enthalpies.", "A label such as O1 counts that element's sites, in the structure's order.", "The formation energy is relative to bcc Na, Mn's fitted energy, diamond Si and O₂'s fitted energy.", "Our list of phases has no other structure of this formula, so none was compared.", "In our tests on oxides, the gap in r²SCAN with a U missed measured ones by 0.5 eV on average, and was about as often too wide as too narrow.", "r²SCAN+U can choose the wrong magnetic order, or give one to a crystal that really has none."], "caution": "Some of these results are doubtful; see the notes after them.", "values": {"formation_energy_eV_per_atom": -2.726, "energy_above_hull_meV_per_atom": 0, "band_gap_eV": 1.33, "gap_is_direct": true, "least_direct_gap_eV": 1.33, "density_g_per_cm3": 3.59, "volume_Å3_per_atom": 10.64, "magnetic_order": "ferromagnetic", "kind_of_order_is_decided_in_this_method": true, "net_moment_μB_per_formula_unit": 4.0, "dimensions_of_bonding": 3, "is_polar": false, "nearest_neighbours_Å": {"Si–O": 1.6, "Mn–O": 1.91, "Na–O": 2.32}, "neighbours": {"Na": "8 O (6 at 2.32 to 2.46 and 2 at 2.79 Å)", "Mn": "6 O (2 at 1.91, 2 at 1.98 and 2 at 2.22 Å) [MnO₆ octahedron, uneven bonds, angles 84 to 97°]", "Si": "4 O at 1.60 to 1.65 Å [SiO₄ tetrahedron, angles 105 to 116°]", "O1": "1 Si at 1.62 Å, 2 Mn at 1.98 and 2.22 Å and 1 Na at 2.32 Å", "O2": "1 Si at 1.60 Å, 1 Mn at 1.91 Å (Si–O–Mn 147°) and 1 Na at 2.46 Å", "O3": "2 Si at 1.64 and 1.65 Å (139° apart) and 2 Na at 2.41 and 2.79 Å"}, "shortest_distances_of_other_pairs_Å": {"Na–Si": 3.05, "Si–Si": 3.09, "Mn–Mn": 3.13, "Na–Mn": 3.21, "Mn–Si": 3.22}, "lowest_mixture_of_other_formulas": [{"formula": "Na2Si2O5", "space_group": "P2_1/c", "share_of_atoms": 0.4, "formation_energy_eV_per_atom": -2.81, "structure_is_from": "the Materials Project"}, {"formula": "SiO2", "space_group": "P3_221", "share_of_atoms": 0.3, "formation_energy_eV_per_atom": -3.12, "structure_is_from": "the Materials Project"}, {"formula": "Mn7SiO12", "space_group": "I4_1/acd", "share_of_atoms": 0.222, "formation_energy_eV_per_atom": -2.225}, {"formula": "NaMn2O4", "space_group": "Pnma", "share_of_atoms": 0.078, "formation_energy_eV_per_atom": -2.006, "structure_is_from": "the Materials Project"}], "energy_above_that_mixture_meV_per_atom": -15}, "measured": ["Measured at an unlisted temperature: a = 9.513 Å, b = 8.621 Å, c = 5.354 Å and β = 105.14° (Ohashi et al., Acta Crystallographica C, 1987; COD 9007719). The relaxed volume is 0.4% larger. In the measured cell, the relaxed fractional coordinates put every atom within 0.02 Å of its measured place.", "Measured: density 3.51 g/cm³ (clinopyroxene).", "Measured: density 3.61 g/cm³ (namansilite (pyroxene)).", "Measured: volume 10.60 Å³/atom (diffraction)."], "structure": {"cell": {"a": 9.523, "b": 8.618, "c": 5.369, "beta": 105.1}, "sites": [["Na", "4e", 0, 0.2022, 0.25], ["Mn", "4e", 0, 0.5937, 0.25], ["Si", "8f", 0.2055, 0.0885, 0.7522], ["O", "8f", 0.1183, 0.4234, 0.1636], ["O", "8f", 0.1387, 0.2596, 0.695], ["O", "8f", 0.1435, 0.0082, 0.98]], "relaxed_in": "r²SCAN+U (U = 1.7 eV on Mn)", "before_relaxation": {"source": "a measured one from the Crystallography Open Database", "space_group": "C2/c", "cell": {"a": 9.513, "b": 8.621, "c": 5.354, "beta": 105.14}, "sites": [["Na", "4e", 0, 0.2018, 0.25], ["Mn", "4e", 0, 0.5942, 0.25], ["Si", "8f", 0.206, 0.0886, 0.7537], ["O", "8f", 0.1172, 0.4239, 0.1612], ["O", "8f", 0.1391, 0.2597, 0.6962], ["O", "8f", 0.1437, 0.008, 0.9809]]}}, "notes_on_the_results": {"notes": ["Through its 8 O, Na shares edges with 2 Na, 3 Mn and 4 Si, and corners with 4 Si. Through its 6 O, Mn shares edges with 3 Na and 2 Mn, and corners with 6 Si. Through its 4 O, Si shares edges with 2 Na, and corners with 2 Na, 3 Mn and 2 Si (Si–O–Si 139°).", "The relaxed crystal is itself among the listed phases, one from the Materials Project, and the Materials Project or the COD lists a sample in its space group.", "Occupations of the d shells' natural orbitals, out of 1 for each spin, with U = 1.7 eV on Mn: Mn, majority 1.00 × 2, 0.99 × 2, 0.42 and minority 0.23, 0.14, 0.08, 0.06 × 2.", "The electrons with a U may settle in several states, and this is the lowest that a search found in this cell.", "The band gap is direct, at Γ. Both edges of the gap belong to the majority spin."]}, "run_times": {"relaxation_and_ground_state": ["r²SCAN+U single point, 10 runs (20 atoms, spin-polarised): from 7 s (30 k-points, light settings) to 1.9 min (256 k-points) on 4 vCPUs, summing to 4.5 min.", "r²SCAN+U single point, 12 runs (spin-polarised): from 7 s (20 atoms, 64 k-points, light settings) to 83 s (80 atoms, 64 k-points) on 16 vCPUs, summing to 4.4 min.", "r²SCAN+U search for the lowest filling of the orbitals, 2 runs (20 atoms, 12 k-points, spin-polarised, light settings): 6 s each on 4 vCPUs (AMD EPYC 9R45).", "r²SCAN+U relaxation (20 atoms, 48 k-points, spin-polarised, 6 steps): 23 s on 4 vCPUs (Intel Xeon 6975P-C).", "r²SCAN+U single point with band energies, 2 runs (20 atoms, 256 k-points, spin-polarised): 39 s (bands at 17 k-points) and 1.9 min (bands at 91 k-points) on 4 vCPUs.", "Together these used 1.7 vCPU-hours."]}}